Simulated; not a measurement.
{"series": "The ions of Zr(SMe2)X4, in the gas", "what_changes": "the ligand X", "about": "These values are gathered from the members' own records, and the series may have further members that aren't given here. A pair of members is compared in the methods that have both. The methods disagree on it if two put it in opposite orders, each by more than any stated margin, and it's otherwise too close to tell if one is within that margin. Signs are counted likewise. A percentage is null where the mean size is within the margin. Agreement between methods doesn't show that they're right.", "quantities": [{"quantity": "the vertical ionisation energy, in eV", "methods_and_checks": ["Single points in PySCF, in a triple-zeta basis with diffuse functions (quadruple zeta for CCSD(T)), on ωB97X-D3(BJ) structures, with a shared spin–orbit shift and, unless the value is vertical, zero-point energy. A member may never have been made. The check that follows covers only the members that are marked as within it. On 24 measured vertical ionisation energies of transition metals' compounds (d⁰ and d¹⁰ halides and oxides, metallocenes and two carbonyls), ωB97M-V is off by a mean of 0.22 eV (2.3%), which passes the limit of 5% that was set beforehand, as do its trends."], "members": [{"member": "ZrF4(SMe2) (X = F)", "ωB97M-V": 10.22, "PBE0-D3(BJ)": 10.05, "r²SCAN-D4": 9.86, "B2GP-PLYP-D3(BJ)": 10.19}, {"member": "ZrCl4(SMe2) (X = Cl)", "ωB97M-V": 10.0, "PBE0-D3(BJ)": 9.7, "r²SCAN-D4": 9.48, "B2GP-PLYP-D3(BJ)": 9.93}, {"member": "Zr(OMe)4(SMe2) (X = OMe, methoxo)", "ωB97M-V": 8.86, "PBE0-D3(BJ)": 8.33, "r²SCAN-D4": 7.92, "B2GP-PLYP-D3(BJ)": 8.81}], "agreement": {"margin": 0.05, "all methods": {"on_each_member's_sign": {"agree": 3, "disagree": 0}, "on_each_pair's_order": {"agree": 3, "disagree": 0}}, "PBE0-D3(BJ) against ωB97M-V": {"on_each_member's_sign": {"agree": 3, "disagree": 0}, "on_each_pair's_order": {"agree": 3, "disagree": 0}, "mean_difference": -0.333, "mean_absolute_difference_as_percent_of_the_mean_size": 3.4, "mean_absolute_difference_in_changes_between_members_as_percent_of_their_mean_size": 26.5}, "r²SCAN-D4 against ωB97M-V": {"on_each_member's_sign": {"agree": 3, "disagree": 0}, "on_each_pair's_order": {"agree": 3, "disagree": 0}, "mean_difference": -0.607, "mean_absolute_difference_as_percent_of_the_mean_size": 6.3, "mean_absolute_difference_in_changes_between_members_as_percent_of_their_mean_size": 42.6}, "B2GP-PLYP-D3(BJ) against ωB97M-V": {"on_each_member's_sign": {"agree": 3, "disagree": 0}, "on_each_pair's_order": {"agree": 3, "disagree": 0}, "mean_difference": -0.05, "mean_absolute_difference_as_percent_of_the_mean_size": 0.5, "mean_absolute_difference_in_changes_between_members_as_percent_of_their_mean_size": 2.9}}}, {"quantity": "the adiabatic ionisation energy, in eV", "methods_and_checks": ["Single points in PySCF, in a triple-zeta basis with diffuse functions (quadruple zeta for CCSD(T)), on ωB97X-D3(BJ) structures, with a shared spin–orbit shift and, unless the value is vertical, zero-point energy. A member may never have been made. Each ion has the lowest form that any start reached. Other isomers weren't searched for, and may lie lower. The check that follows covers only the members that are marked as within it. On 23 measured adiabatic ionisation energies of transition metals' compounds (small oxides, carbonyls, Cp compounds and three monofluorides), ωB97M-V is off by a mean of 0.22 eV (2.9%), which passes the limit of 5% that was set beforehand, as do its trends."], "members": [{"member": "ZrF4(SMe2) (X = F)", "note": "ZrF4(SMe2)⁺ has 1 stretched or broken Zr–S bond (4.62 Å). Without the long bond, its pieces are ZrF4 (Hirshfeld charge +0.08) and C2H6S (Hirshfeld charge +0.91). So this value isn't comparable with an intact ion's.", "ωB97M-V": 8.99, "PBE0-D3(BJ)": 8.86, "r²SCAN-D4": 8.8, "B2GP-PLYP-D3(BJ)": 9.03}, {"member": "ZrCl4(SMe2) (X = Cl)", "note": "ZrCl4(SMe2)⁺ has 1 stretched or broken Zr–S bond (4.15 Å). Without the long bond, its pieces are ZrCl4 (Hirshfeld charge +0.18) and C2H6S (Hirshfeld charge +0.82). So this value isn't comparable with an intact ion's.", "ωB97M-V": 8.97, "PBE0-D3(BJ)": 8.81, "r²SCAN-D4": 8.71, "B2GP-PLYP-D3(BJ)": 9.01}, {"member": "Zr(OMe)4(SMe2) (X = OMe, methoxo)", "note": "Zr(OMe)4(SMe2)⁺ has 1 stretched or broken Zr–S bond (3.83 Å). Without the long bond, its pieces are C4H12O4Zr (Hirshfeld charge +0.33) and C2H6S (Hirshfeld charge +0.68). They share the spin, and are closest at O and S (2.34 Å). DFT tends to favour such a sharing of the charge falsely. So this value isn't comparable with an intact ion's.", "ωB97M-V": 7.87, "PBE0-D3(BJ)": 7.66, "r²SCAN-D4": 7.56, "B2GP-PLYP-D3(BJ)": 7.82}], "agreement": {"margin": 0.05, "all methods": {"on_each_member's_sign": {"agree": 3, "disagree": 0}, "on_each_pair's_order": {"agree": 2, "disagree": 0, "too_close_to_tell": 1}}, "PBE0-D3(BJ) against ωB97M-V": {"on_each_member's_sign": {"agree": 3, "disagree": 0}, "on_each_pair's_order": {"agree": 2, "disagree": 0, "too_close_to_tell": 1}, "mean_difference": -0.167, "mean_absolute_difference_as_percent_of_the_mean_size": 1.9, "mean_absolute_difference_in_changes_between_members_as_percent_of_their_mean_size": 7.1}, "r²SCAN-D4 against ωB97M-V": {"on_each_member's_sign": {"agree": 3, "disagree": 0}, "on_each_pair's_order": {"agree": 2, "disagree": 0, "too_close_to_tell": 1}, "mean_difference": -0.253, "mean_absolute_difference_as_percent_of_the_mean_size": 2.9, "mean_absolute_difference_in_changes_between_members_as_percent_of_their_mean_size": 10.7}, "B2GP-PLYP-D3(BJ) against ωB97M-V": {"on_each_member's_sign": {"agree": 3, "disagree": 0}, "on_each_pair's_order": {"agree": 2, "disagree": 0, "too_close_to_tell": 1}, "mean_difference": 0.01, "mean_absolute_difference_as_percent_of_the_mean_size": 0.5, "mean_absolute_difference_in_changes_between_members_as_percent_of_their_mean_size": 8.0}}}, {"quantity": "the adiabatic electron affinity, in eV", "methods_and_checks": ["Single points in PySCF, in a triple-zeta basis with diffuse functions (quadruple zeta for CCSD(T)), on ωB97X-D3(BJ) structures, with a shared spin–orbit shift and, unless the value is vertical, zero-point energy. A member may never have been made. Each ion has the lowest form that any start reached. Other isomers weren't searched for, and may lie lower. The check that follows covers only the members that are marked as within it. On 36 measured adiabatic electron affinities of transition metals' compounds (mostly oxides and carbonyls, with only two halides), ωB97M-V is off by a mean of 0.20 eV (9.8%), which passes the limit of 12% that was set beforehand, as do its trends."], "members": [{"member": "ZrF4(SMe2) (X = F)", "note": "ZrF4(SMe2)⁻ has 1 stretched or broken S–C bond (3.20 Å). Without the long bond, its pieces are CH3F4SZr (Hirshfeld charge -1.00) and CH3 (Hirshfeld charge +0.00). So this value isn't comparable with an intact ion's.", "ωB97M-V": 0.61, "PBE0-D3(BJ)": 0.58, "r²SCAN-D4": 0.81, "B2GP-PLYP-D3(BJ)": 0.67}, {"member": "ZrCl4(SMe2) (X = Cl)", "ωB97M-V": 1.46, "PBE0-D3(BJ)": 1.31, "r²SCAN-D4": 1.23, "B2GP-PLYP-D3(BJ)": 1.24}, {"member": "Zr(OMe)4(SMe2) (X = OMe, methoxo)", "note": "Zr(OMe)4(SMe2)⁻ has 1 stretched or broken C–S bond (3.89 Å). Without the long bond, its pieces are C5H15O4SZr (Hirshfeld charge -1.03) and CH3 (Hirshfeld charge +0.03). So this value isn't comparable with an intact ion's. That form came from a start with a ligand already split, which anions with most other ligands didn't have.", "ωB97M-V": 0.04, "PBE0-D3(BJ)": 0.01, "r²SCAN-D4": 0.27, "B2GP-PLYP-D3(BJ)": 0.03}], "agreement": {"margin": 0.05, "all methods": {"on_each_member's_sign": {"agree": 2, "disagree": 0, "too_close_to_tell": 1}, "on_each_pair's_order": {"agree": 3, "disagree": 0}}, "PBE0-D3(BJ) against ωB97M-V": {"on_each_member's_sign": {"agree": 2, "disagree": 0, "too_close_to_tell": 1}, "on_each_pair's_order": {"agree": 3, "disagree": 0}, "mean_difference": -0.07, "mean_absolute_difference_as_percent_of_the_mean_size": 10.0, "mean_absolute_difference_in_changes_between_members_as_percent_of_their_mean_size": 8.5}, "r²SCAN-D4 against ωB97M-V": {"on_each_member's_sign": {"agree": 2, "disagree": 0, "too_close_to_tell": 1}, "on_each_pair's_order": {"agree": 3, "disagree": 0}, "mean_difference": 0.0667, "mean_absolute_difference_as_percent_of_the_mean_size": 31.3, "mean_absolute_difference_in_changes_between_members_as_percent_of_their_mean_size": 32.4}, "B2GP-PLYP-D3(BJ) against ωB97M-V": {"on_each_member's_sign": {"agree": 2, "disagree": 0, "too_close_to_tell": 1}, "on_each_pair's_order": {"agree": 3, "disagree": 0}, "mean_difference": -0.0567, "mean_absolute_difference_as_percent_of_the_mean_size": 13.7, "mean_absolute_difference_in_changes_between_members_as_percent_of_their_mean_size": 19.7}}}, {"quantity": "the peak of the total cross section for ionisation by electrons, in Å²", "methods_and_checks": ["The binary-encounter-Bethe (BEB) model, on PySCF's Hartree–Fock orbitals with its threshold moved to DFT's ionisation energy, or on G₀W₀'s levels from ωB97X-D3(BJ). Both have core potentials beyond Ne. On 1 measured peak cross section of a transition metal's compound, BEB on Hartree–Fock's levels is off by 0.30 Å² (2.0%), but that is too few to judge."], "members": [{"member": "ZrF4(SMe2) (X = F)", "BEB on Hartree–Fock's levels": 15.0, "BEB on G₀W₀'s levels": 17.7}, {"member": "ZrCl4(SMe2) (X = Cl)", "BEB on Hartree–Fock's levels": 24.3, "BEB on G₀W₀'s levels": 28.0}, {"member": "Zr(OMe)4(SMe2) (X = OMe, methoxo)", "BEB on Hartree–Fock's levels": 30.3, "BEB on G₀W₀'s levels": 35.6}], "agreement": {"BEB on G₀W₀'s levels against BEB on Hartree–Fock's levels": {"on_each_member's_sign": {"agree": 3, "disagree": 0}, "on_each_pair's_order": {"agree": 3, "disagree": 0}, "mean_difference": 3.9, "mean_absolute_difference_as_percent_of_the_mean_size": 16.8, "mean_absolute_difference_in_changes_between_members_as_percent_of_their_mean_size": 17.0}}}, {"quantity": "the mean static electronic polarisability, in Å³", "methods_and_checks": ["ωB97M-V without its VV10 term, in PySCF, with all electrons in x2c-TZVPPall and diffuse functions. The polarisability is the electronic part alone, from the dipole in small static fields. The check that follows covers only the members that are marked as within it. On 16 measured polarisabilities (of hydrides, halides, three metallocenes and OsO4), ωB97M-V is off by a mean of 0.31 Å³ (3.6%), which passes the limit of 6% that was set beforehand, as do its trends."], "members": [{"member": "ZrF4(SMe2) (X = F)", "ωB97M-V": 12.3}, {"member": "ZrCl4(SMe2) (X = Cl)", "ωB97M-V": 21.5}, {"member": "Zr(OMe)4(SMe2) (X = OMe, methoxo)", "ωB97M-V": 23.8}]}]}